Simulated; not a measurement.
{"formula": "Tl3V2Cl9", "space_group": "Cm", "property": "relaxed structure and formation energy", "method": {"name": "r²SCAN+U+rVV10 (U = 1 eV on V)", "program": "our DFT code", "known_error": "On oxides and halides with a U in our tests, it missed measured formation enthalpies by 0.03 eV per atom and volumes by 2% on average. Its competing phases and elements may have used any of our builds. Put on one zero, their energies agreed within 0.13 meV per atom in nine of ten, but about one magnetic run in fifty ended in another state."}, "notes": ["A learned potential took the relaxation's first steps, and DFT finished it. No distortion of lower symmetry was looked for, except any that an order of spins or orbitals brings, so the crystal may be unstable against one.", "The values with spin–orbit coupling rest on a further run, with no atom moved and the spins started along c. All the others leave it out. In our tests on six compounds, our DFT code and VASP differed by 0.01 eV per atom on average in the coupling's effect on the formation energy.", "The hull is built from a list of measured and predicted phases of these elements, in the same method. Most of those were relaxed by a learned potential and then loosely by DFT, which in a few left the potential's cell as it was.", "The energies of the metals with a U, and of O₂, F₂ and Cl₂, each have a shift that is fitted to measured formation enthalpies.", "A label such as Tl1 counts that element's sites, in the structure's order.", "The formation energy is relative to hcp Tl, V's fitted energy and Cl₂'s fitted energy.", "In our tests on five chlorides and bromides, the gap in r²SCAN with a U was up to 1.5 eV too narrow.", "r²SCAN+U+rVV10 can choose the wrong magnetic order, or give one to a crystal that really has none.", "With a U, an order of the d orbitals can distort a crystal far more than it really does."], "caution": "Some of these results are doubtful; see the notes after them.", "values": {"formation_energy_eV_per_atom": -1.392, "energy_above_hull_meV_per_atom": 0, "band_gap_eV": 1.24, "gap_is_direct": false, "least_direct_gap_eV": 1.41, "density_g_per_cm3": 4.86, "volume_Å3_per_atom": 25.26, "magnetic_order": "ferrimagnetic", "kind_of_order_is_decided_in_this_method": false, "net_moment_μB_per_formula_unit": 2.0, "formation_energy_with_spin_orbit_eV_per_atom": -1.35, "band_gap_with_spin_orbit_eV": 1.23, "dimensions_of_bonding": 3, "is_polar": false, "nearest_neighbours_Å": {"V–Cl": 2.3, "Tl–Cl": 3.27}, "neighbours": {"Tl1, Tl2, Tl5 and Tl6": "12 Cl at 3.27 to 3.81 Å [TlCl₁₂ cuboctahedron]", "Tl3 and Tl4": "12 Cl at 3.39 to 3.55 Å [TlCl₁₂ anticuboctahedron]", "V1, V2, V3 and V4": "6 Cl at 2.30 to 2.48 Å [VCl₆ octahedron, angles 82 to 95°]", "Cl1, Cl2, Cl3, Cl4, Cl9, Cl10, Cl11 and Cl12": "1 V at 2.30 to 2.33 Å and 4 Tl at 3.27 to 3.55 Å", "Cl5, Cl6, Cl7 and Cl8": "2 V at 2.45 to 2.48 Å (79 to 80° apart) and 4 Tl at 3.43 to 3.81 Å"}, "shortest_distances_of_other_pairs_Å": {"V–V": 3.14, "Tl–V": 3.86}, "lowest_mixture_of_other_formulas": [{"formula": "Tl3VCl6", "space_group": "P2_1/c", "share_of_atoms": 0.714, "formation_energy_eV_per_atom": -1.302, "structure_is_from": "Alexandria"}, {"formula": "VCl3", "space_group": "P-1", "share_of_atoms": 0.286, "formation_energy_eV_per_atom": -1.498, "structure_is_from": "the Materials Project"}], "energy_above_that_mixture_meV_per_atom": -33}, "structure": {"cell": {"a": 11.916, "b": 6.862, "c": 17.297, "beta": 90.09}, "sites": [["Tl", "2a", 0, 0, 0], ["Tl", "2a", 0.0006, 0, 0.6321], ["Tl", "2a", 0.3298, 0, 0.3159], ["Tl", "2a", 0.3355, 0, 0.8201], ["Tl", "2a", 0.6655, 0, 0.1317], ["Tl", "2a", 0.6677, 0, 0.4998], ["V", "2a", 0.6673, 0, 0.7228], ["V", "2a", 0.6686, 0, 0.9064], ["V", "2a", 0.9971, 0, 0.2251], ["V", "2a", 0.9981, 0, 0.4065], ["Cl", "2a", 0.162, 0, 0.1539], ["Cl", "2a", 0.1637, 0, 0.4771], ["Cl", "2a", 0.5025, 0, 0.6538], ["Cl", "2a", 0.5039, 0, 0.9783], ["Cl", "2a", 0.8266, 0, 0.8152], ["Cl", "2a", 0.8385, 0, 0.316], ["Cl", "4b", 0.0763, 0.241, 0.3157], ["Cl", "4b", 0.0895, 0.2607, 0.8161], ["Cl", "4b", 0.2486, 0.2542, 0.6518], ["Cl", "4b", 0.2486, 0.2552, 0.9797], ["Cl", "4b", 0.4173, 0.2553, 0.152], ["Cl", "4b", 0.4189, 0.2552, 0.4797]], "relaxed_in": "r²SCAN+U+rVV10 (U = 1 eV on V)", "before_relaxation": {"source": "a guess, made by putting other elements into another crystal's structure, and relaxing or resizing it with learned potentials", "space_group": "P6_3/mmc", "cell": {"a": 7.052, "c": 17.76}, "sites": [["Tl", "2b", 0, 0, 0.25], ["Tl", "4f", "1/3", "2/3", 0.0595], ["V", "4f", "1/3", "2/3", 0.6599], ["Cl", "6h", 0.5135, 0.027, 0.25], ["Cl", "12k", 0.1753, 0.3506, 0.5884]]}}, "notes_on_the_results": {"notes": ["The crystal's structure is within 0.1 Å of space group Cmcm.", "The crystal's relaxation began in space group P6_3/mmc with 28 atoms in the primitive cell, and didn't keep that symmetry.", "Through their 12 Cl, Tl1, Tl2, Tl5 and Tl6 each share faces with 7 Tl and 4 V, and corners with 9 Tl and 3 V. Through their 12 Cl, Tl3 and Tl4 each share faces with 6 Tl and 6 V, and corners with 12 Tl. Through its 6 Cl, each V shares faces with 7 Tl and 1 V, and corners with 3 Tl.", "Another structure of this formula, one built by analogy with a form of Tl₃Cr₂Cl₉, in space group P6_3/mmc, lies 1 meV per atom above the crystal, which counts as a tie, and has nearly the same volume.", "The magnetic order is undecided, since the lowest states are too close to rank with confidence.", "The gap depends on the order: in r²SCAN+U+rVV10 and on the same k-points, another state, with opposed spins and no net moment, has a gap that is 0.17 eV wider.", "Occupations of the d shells' natural orbitals, out of 1 for each spin, with U = 1 eV on V: V4, majority 0.99 × 2, 0.29, 0.28, 0.14 and minority 0.24 × 2, 0.10, 0.08, 0.07; V1, majority 0.99 × 2, 0.29, 0.28, 0.15 and minority 0.23 × 2, 0.10, 0.07 × 2; V2, majority 0.99, 0.98, 0.30, 0.29, 0.15 and minority 0.24, 0.23, 0.10, 0.08, 0.07; V3, majority 0.99 × 2, 0.29, 0.28, 0.14 and minority 0.24, 0.23, 0.10, 0.08, 0.07.", "The electrons with a U may settle in several states, and this is the lowest that a search found in this cell. The orbitals with a U have less symmetry than the starting structure, and the atoms were free to follow.", "The band gap is indirect, from a point near k = (1, 0.33, −0.5) to the zone-boundary point k = (0, 0, 0.5). Both edges of the gap belong to the majority spin. The least direct gap within one spin lies at a point near k = (0.94, 0.28, 0.08). Here k is in the reciprocal axes of the conventional cell."]}, "run_times": {"relaxation_and_ground_state": ["The learned potential PET-OMat, first guess at the structure, which DFT may not use (28 atoms): 7 s on 4 vCPUs (AMD EPYC).", "Our DFT code, r²SCAN+U+rVV10 single point, 23 runs (spin-polarised): from 13 s (28 atoms, 9 k-points, light settings) to 11 min (28 atoms, 64 k-points) on 16 vCPUs (Intel Xeon), summing to 23 min.", "Our DFT code, r²SCAN+U+rVV10 single point (28 atoms, 12 k-points, light settings): 38 s on 4 vCPUs (Intel Xeon).", "Our DFT code, r²SCAN+U+rVV10 search for the lowest filling of the orbitals, 2 runs (28 atoms, spin-polarised, light settings): 25 min (4 k-points) and 28 min (9 k-points) on 4 vCPUs (Intel Xeon).", "Our DFT code, r²SCAN+U+rVV10 search for the lowest filling of the orbitals, 2 runs (28 atoms, 9 k-points, spin-polarised, light settings): 2.9 to 11 min each on 16 vCPUs (Intel Xeon).", "Our DFT code, r²SCAN+U+rVV10 relaxation, 9 runs (spin-polarised): from 42 s (28 atoms, 16 k-points, 2 steps) to 7.6 min (28 atoms, 16 k-points, 12 steps) on 16 vCPUs (Intel Xeon), summing to 31 min.", "Our DFT code, r²SCAN+U+rVV10 single point with band energies, 3 runs (28 atoms, spin-polarised): from 41 s (9 k-points, bands at 15 k-points) to 2.6 min (64 k-points, bands at 34 k-points) on 16 vCPUs (Intel Xeon), summing to 5.7 min.", "Our DFT code, r²SCAN+U+rVV10+SOC single point with band energies (28 atoms, 9 k-points, bands at 15 k-points): 72 s on 16 vCPUs (Intel Xeon).", "Together these used 23 vCPU-hours."]}}